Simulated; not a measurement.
{"formula": "CuAu6In", "space_group": "Amm2", "property": "relaxed structure and formation energy", "method": {"name": "r²SCAN", "program": "dft", "known_error": "On alloys and other crystals with few anions or none in our tests, it missed measured formation enthalpies by 0.05 eV per atom and volumes by 1.5% on average. Its competing phases and elements may have used any of our builds. Put on one zero, their energies agreed within 0.13 meV per atom in nine of ten, but about one magnetic run in fifty ended in another state."}, "notes": ["A learned potential took the relaxation's first steps, and DFT finished it. No distortion of lower symmetry was looked for, except any that an order of spins or orbitals brings, so the crystal may be unstable against one.", "The values with spin–orbit coupling rest on a further run, with no atom moved. All the others leave it out.", "The hull is built from a list of measured and predicted phases of these elements, in the same method. Most of those were relaxed by a learned potential and then loosely by DFT, which in a few left the potential's cell as it was.", "In our tests the cohesive energies of 22 transition metals missed by 0.4 eV per atom on average, and a compound carries its elements' errors in proportion.", "The states at the Fermi level are averaged over about 0.1 eV.", "A label such as Au1 counts that element's sites, in the structure's order.", "The formation energy is relative to fcc Cu, fcc Au and tetragonal In."], "values": {"formation_energy_eV_per_atom": -0.063, "energy_above_hull_meV_per_atom": 25, "cohesive_energy_eV_per_atom": 3.42, "band_gap_eV": 0.0, "states_at_fermi_level_per_eV_per_atom": 0.29, "unenhanced_sommerfeld_coefficient_mJ_per_K2_per_mol_of_atoms": 0.67, "density_g_per_cm3": 16.3, "volume_Å3_per_atom": 17.32, "magnetic_order": "none", "formation_energy_with_spin_orbit_eV_per_atom": -0.067, "band_gap_with_spin_orbit_eV": 0.0, "states_at_fermi_level_with_spin_orbit_per_eV_per_atom": 0.3, "dimensions_of_bonding": 3, "is_polar": true, "nearest_neighbours_Å": {"Cu–Au": 2.77, "Au–In": 2.82}, "neighbours": {"Cu": "10 Au at 2.77 to 3.06 Å and 2 In at 3.01 Å [cuboctahedron]", "Au1": "2 In at 2.86 Å and 10 Au at 2.88 to 3.01 Å [cuboctahedron]", "Au2": "2 Cu at 2.78 Å and 10 Au at 2.86 to 3.05 Å [cuboctahedron]", "Au3": "2 Cu at 2.84 and 3.06 Å, 8 Au at 2.87 to 2.97 Å and 2 In at 2.88 Å [cuboctahedron]", "Au4": "2 Cu at 2.77 Å, 2 In at 2.82 and 3.09 Å and 8 Au at 2.86 to 3.05 Å [cuboctahedron]", "In": "10 Au at 2.82 to 3.09 Å and 2 Cu at 3.01 Å [cuboctahedron]"}, "shortest_distances_of_other_pairs_Å": {"Cu–Cu": 3.98, "In–In": 3.98}, "lowest_mixture_of_other_formulas": [{"formula": "CuAu2", "space_group": "I4/mmm", "share_of_atoms": 0.375, "formation_energy_eV_per_atom": -0.046, "structure_is_from": "Alexandria"}, {"formula": "Au10In3", "space_group": "P6_3/m", "share_of_atoms": 0.325, "formation_energy_eV_per_atom": -0.131, "structure_is_from": "the Materials Project"}, {"formula": "Au5In", "space_group": "R32", "share_of_atoms": 0.3, "formation_energy_eV_per_atom": -0.095, "structure_is_from": "Alexandria"}], "energy_above_that_mixture_meV_per_atom": 25}, "structure": {"cell": {"a": 3.977, "b": 8.349, "c": 8.344}, "sites": [["Cu", "2a", 0, 0, 0], ["Au", "2a", 0, 0, 0.4831], ["Au", "2b", 0.5, 0, 0.2328], ["Au", "4d", 0, 0.2495, 0.7307], ["Au", "4e", 0.5, 0.2291, 0.978], ["In", "2b", 0.5, 0, 0.7295]], "relaxed_in": "r²SCAN", "before_relaxation": {"source": "a calculated one from the Alexandria database", "space_group": "Amm2", "cell": {"a": 4.241, "b": 7.904, "c": 8.573}, "sites": [["Cu", "2a", 0, 0, 0], ["Au", "2a", 0, 0, 0.4838], ["Au", "2b", 0.5, 0, 0.2433], ["Au", "4d", 0, 0.2496, 0.7342], ["Au", "4e", 0.5, 0.2208, 0.9793], ["In", "2b", 0.5, 0, 0.7174]]}}, "notes_on_the_results": {"notes": ["Another structure of this formula, one from Alexandria in space group P4/mmm, lies 2 meV per atom above the crystal, which counts as a tie, and has nearly the same volume.", "No lower state came from starting with parallel spins."]}, "run_times": {"relaxation_and_ground_state": ["The learned potential PET-MAD, first guess at the structure, which DFT may not use (8 atoms): 13 s on 4 vCPUs (AMD EPYC).", "r²SCAN single point, 5 runs (8 atoms): from 10 s (64 k-points, spin-polarised) to 28 s (576 k-points) on 4 vCPUs (AMD EPYC), summing to 86 s.", "r²SCAN relaxation, 2 runs (8 atoms): 16 s (300 k-points, 8 steps) and 37 s (576 k-points, 9 steps) on 16 vCPUs (AMD EPYC).", "r²SCAN single point with band energies (8 atoms, 320 k-points, bands at 262 k-points): 17 s on 16 vCPUs (AMD EPYC).", "r²SCAN single point with density of states (8 atoms, 128 k-points, 1,024-point k-mesh for the density of states): 34 s on 4 vCPUs (AMD EPYC).", "r²SCAN+SOC single point with density of states (8 atoms, 128 k-points, 1,024-point k-mesh for the density of states): 37 s on 16 vCPUs (AMD EPYC).", "Together these used 37 vCPU-minutes."]}}